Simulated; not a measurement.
{"formula": "TlBiS2", "space_group": "R-3m", "property": "lattice thermal conductivity", "of": {"temperature_K": 600}, "method": {"name": "the phonons' Boltzmann equation with three-phonon, four-phonon and isotope scattering, and wave-like tunnelling between branches, on forces from r²SCAN+rVV10", "program": "The DFT code, phono3py 4.13 and FourPhonon 1.3, with our own scripts for the force constants", "known_error": "In our tests near 300 K, some in PBEsol, crystals that were too anharmonic for this method or had imaginary modes came out at 0.3 to 4 times the measured value."}, "notes": ["Wavevectors q are in the reciprocal axes of the conventional cell.", "The vibrations are calculated without spin–orbit coupling, which can shift them with such heavy atoms.", "The remaining notes are on the crystal's structure and ground state.", "The ground state's two gaps alone don't show whether spin–orbit coupling has inverted the bands.", "Without spin–orbit coupling, the gap in r²SCAN+rVV10 of a compound of Pb, Bi or Po can be far wider than the real one, as it is in PbTe and Bi₂Te₃.", "With spin–orbit coupling a gap in r²SCAN+rVV10 is usually too narrow, unless the bands are inverted, so it needn't be nearer the real one than the gap without."], "caution": "Some of these results are doubtful; see the notes after them.", "structure": {"cell": {"a": 4.095, "c": 22.098}, "sites": [["Tl", "3a", 0, 0, 0], ["Bi", "3b", 0, 0, 0.5], ["S", "6c", 0, 0, 0.2376]], "relaxed_in": "r²SCAN+rVV10", "starting_structure": "a measured one from the Crystallography Open Database"}, "values": {"conductivity_W_per_m_K": null}, "ground_state": {"method": "r²SCAN+rVV10", "program": "dft", "energy_above_hull_meV_per_atom": 0, "magnetic_order": "none"}, "notes_on_the_results": {"notes": ["The conductivity isn't settled, since in displacements as large as thermal motion's at 600 K the cubic forces are 33.0% of the harmonic ones, and we trust force constants of the lattice at rest only up to 30%. The fitted force constants give no imaginary phonon.", "Its phonons' widths are on average 17.6% of their frequencies, counting none as over 100%, where we trust this perturbation theory only up to 8%. The solution itself came to 0.72 W/(m K), as a mean over directions. That and the figures below may be far off, and count as no values. In our tests, crystals that were too anharmonic mostly came out at 0.4 to 0.9 times their measured conductivities, but CuI at 4 times. The force constants were fitted to the forces in 108 randomly displaced supercells, with Born charges found by perturbation theory with r²SCAN.", "By direction, the solution came to 0.78 W/(m K) in the plane of a and b, and 0.60 along c.", "The heat capacity is 1.53 MJ/(m³ K). In displacements as large as classical thermal motion's, the cubic forces are 33% of the harmonic ones. The strongest bonds set that figure, which says little of a loosely held atom. Over all the modes, most of which carry little heat, the phonons' widths are on average 17.6% of their frequencies. Four-phonon collisions make 30% of the scattering of those that carry the heat.", "Half of the heat is carried by phonons below 37 cm⁻¹, and nine tenths below 167, in a spectrum that reaches 252. Half is carried by free paths of over 1.6 nm, in modes that hold 5.1% of the heat capacity. Half is carried by phonons that are faster than 1.7 km/s, and half by those that live longer than 1.5 ps. These medians follow whichever modes still carry the heat, so more scattering can raise them.", "By frequency, in steps of 20 cm⁻¹ from zero, the shares of the heat are 25, 27, 9, 9, 4, 3, 7, 5, 5 and 3%, with 3% above 200. By branch, counted from the lowest at each wavevector, the first 6 carry 24, 16, 13, 2, 10 and 7%, and the other 6 together 26%.", "These are the 8 modes with the largest shares of the heat on this mesh of 3,969 wavevectors, each with its number of equivalent wavevectors, its frequency, speed and lifetime, and their joint share: branch 3 at q = (1/21, 0, 0), ×6, 15 cm⁻¹, 3.4 km/s, 12 ps, 3.2%; branch 2 at q = (1/21, 0, 0), ×6, 9 cm⁻¹, 2.0 km/s, 26 ps, 2.4%; branch 2 at q = (1/21, 0, 1/3), ×6, 11 cm⁻¹, 1.7 km/s, 32 ps, 2.2%; branch 1 at q = (0, 1/21, 1/3), ×6, 11 cm⁻¹, 1.6 km/s, 30 ps, 1.9%; branch 3 at q = (0, 1/21, 1/3), ×6, 20 cm⁻¹, 2.9 km/s, 8.5 ps, 1.6%; branch 3 at q = (0, 0, 1/3), ×2, 15 cm⁻¹, 2.9 km/s, 18 ps, 1.6%; branch 1 at q = (1/21, 0, 0), ×6, 8 cm⁻¹, 1.9 km/s, 16 ps, 1.4%; branch 1 at q = (1/21, 0, 1/3), ×6, 10 cm⁻¹, 1.3 km/s, 34 ps, 1.4%. The modes nearest Γ also stand for the longer waves that the mesh misses, so their shares, and those of the lowest frequencies, depend on the mesh. The four-phonon rates are sampled at random, so the lifetime and share of a mode that is scattered mostly that way can be far off.", "It would be 31% higher without four-phonon scattering, the same with one isotope of each element, and 1% lower by relaxation times, which treat every collision as resisting the flow. Tunnelling between modes gives 41% of it, or 0.30 W/(m K), which is left out of the shares of the heat above. Our own correction for the longest sound waves, which phono3py's mesh samples poorly, gives 4% of the conductivity. In grains of 100 nm, whose walls scatter every phonon, it is 0.68 W/(m K), or 94% as much. Of the heat in those grains, tunnelling aside, half is carried below 45 cm⁻¹ and nine tenths below 170, and the lowest three branches carry 50%. With the bulk crystal's tunnelling, the conductivity within such a grain is 0.75 W/(m K) along a, 0.75 along b and 0.55 along c. Tunnelling isn't calculated again for the mean values without four-phonon scattering, with one isotope of each element and in grains, but is held at 0.30 W/(m K).", "By the fitted force constants, the lowest optical mode at Γ is 42 cm⁻¹, moving the atoms mostly perpendicular to c, with 55% of its kinetic energy on Tl and 42% on Bi; and the lowest mode of the waves that double the cell, at q = (0, 0, 3/2), is 30 cm⁻¹, moving the atoms mostly perpendicular to c, with 92% of its kinetic energy on Bi. Under 40 cm⁻¹ the fit can be off by tens of cm⁻¹, and can hide a weak instability.", "At 600 K its phonons are strongly damped. Heat then also shifts their frequencies, which is left out, and can change the value by a third or more.", "A separate calculation of its harmonic spectrum, by frozen waves, found no imaginary mode at its own wavevectors."]}, "run_times": {"this_property": ["Drawing of randomly displaced supercells: 1 s on 4 vCPUs (Intel Xeon).", "r²SCAN+rVV10 single point, 56 runs: from 6 s (20 atoms, 18 k-points) to 23 s (32 atoms, 24 k-points) on 16 vCPUs (AMD EPYC), summing to 11 min.", "r²SCAN+rVV10 single point, 56 runs: from 8 s (16 atoms, 2×2×2 k-mesh) to 24 s (28 atoms, 2×2×2 k-mesh) on 4 vCPUs (AMD EPYC), summing to 15 min.", "r²SCAN DFPT permittivity and Born charges with their ground state (4 atoms, 392 k-points, further k-points of its own for the field's response): 15 s on 16 vCPUs (AMD EPYC).", "phono3py and FourPhonon, phonon Boltzmann transport with three-phonon scattering and randomly sampled four-phonon processes, after a fit of force constants to given forces (4 atoms, 3,969 three-phonon q-points): 3.5 min on 16 vCPUs (Intel Xeon).", "Together these used 4.8 vCPU-hours."]}}